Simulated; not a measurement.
{"formula": "CsNaPuCl6", "space_group": "P-31c", "property": "band gap", "method": {"name": "HSE06, without phonons or spin–orbit coupling", "program": "dft", "known_error": "We have no test on such magnets, and in our tests on four magnetic dioxides of actinides HSE06 missed the measured gap by 0.3 eV on average."}, "notes": ["The least direct gap is taken within one spin.", "Spin–orbit coupling, which is left out, splits a partly filled f shell, and may change this gap markedly.", "The remaining notes are on the crystal's structure and ground state.", "A partly filled 5f shell has several states in r²SCAN, and a calculation can end in one that is up to 0.1 eV per atom above the lowest, with another gap and another ranking of the magnetic orders.", "r²SCAN puts the filled 5f levels of plutonium too high and the empty ones too low, so the real gap may be much wider than r²SCAN's, as it was by 1.5 to 2 eV in our tests of three dioxides.", "r²SCAN+rVV10 can choose the wrong magnetic order, or give one to a crystal that really has none."], "caution": "The crystal's structure or ground state is in some doubt; see the notes after the results.", "structure": {"cell": {"a": 7.037, "c": 14.905}, "sites": [["Cs", "2b", 0, 0, 0], ["Na", "2c", "1/3", "2/3", 0.25], ["Pu", "2d", "2/3", "1/3", 0.25], ["Cl", "12i", 0.0173, 0.3783, 0.6497]], "relaxed_in": "r²SCAN+rVV10", "starting_structure": "a calculated one from the Alexandria database"}, "values": {"band_gap_eV": 2.98, "gap_type": "indirect", "least_direct_gap_eV": 3.02, "least_direct_gap_at": "M", "band_gap_with_spin_orbit_eV": null}, "ground_state": {"method": "r²SCAN+rVV10", "program": "dft", "energy_above_hull_meV_per_atom": 43, "band_gap_eV": 1.24, "band_gap_with_spin_orbit_eV": 1.14, "magnetic_order": "ferromagnetic", "kind_of_order_is_decided_in_this_method": false}, "notes_on_the_results": {"notes": ["Both edges belong to the majority spin.", "HSE06 with spin–orbit coupling isn't set up here for magnets. The change that the coupling makes in r²SCAN+rVV10 would leave a gap of 2.88 eV, but what it does to this partly filled shell there needn't hold in HSE06.", "The remaining notes are on the crystal's structure and ground state.", "The ground state's moments on plutonium are the spins alone, without the orbital moments that spin–orbit coupling brings. The real moments on plutonium, and their order, may be quite different, or they may vanish.", "The magnetic order is undecided, since the lowest states are too close to rank with confidence.", "A distortion to a lower symmetry strains the crystal by up to 2.0% and shifts atoms by up to 0.07 Å, which is averaged out in the structure that is given.", "A run with spin–orbit coupling can settle in several states, so it was started both afresh and from the saved density of a run without the coupling. The two ended 2 meV per Pu atom apart, which is too close to rank. The values with the coupling are those of the start from the density, and the fresh start had a gap of 1.35 eV. These starts can't rule out a still lower state. Each run that read the density was on the DFT code, and its time includes a repeat of the run that saved it."]}, "run_times": {"this_property": ["HSE06 single point with band energies, 2 runs (18 atoms, 12 k-points, bands at 6 k-points, spin-polarised): 6.2 to 18 min each on 32 vCPUs.", "PBEsol+U single point, 2 runs (18 atoms, 6 k-points, spin-polarised): 30 to 37 s each on 4 vCPUs (Intel Xeon).", "PBEsol+U search for the lowest filling of the orbitals (18 atoms, 6 k-points, spin-polarised, light settings): 79 s on 4 vCPUs (Intel Xeon).", "Together these used 13 vCPU-hours."]}}